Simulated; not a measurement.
{"formula": "Y3Ru4Ge13", "space_group": "Pm-3n", "property": "surface energy and work function", "of": {"face": "(1 0 0)", "terminations": ["YGe3 (out of Y2Ge5), with 2 Ge at 1.31 Å beneath it as cut", "YGe2 (out of Y2Ge5), with 2 Ge at 1.31 Å beneath it as cut"]}, "method": {"name": "r²SCAN on a slab", "program": "dft", "known_error": "In our r²SCAN tests, work functions were 0.2 eV too low on average and up to 0.7 (37 faces of 16 crystals), and five elements' mean surface energies within 21% of measurement; compounds' are untested."}, "notes": ["The surface stress is rough: in our test on one face of a metal, it went from 0.8 to 1.9 N/m with the mesh and the thickness.", "The cut shares one plane's atoms unevenly between the two sides, and a face that ends in a whole plane can have very different values.", "The cut breaks 17.3 Y–Ge (3.18 to 3.21 Å), 9.9 Ge–Ge (2.63 to 2.98 Å), 4.9 Ru–Ge (2.47 Å) and 4.9 Y–Ru (3.18 Å) bonds per nm², for the two new faces together.", "The slab's two sides differ, so its energy and stress are their means, and any pair of numbers is in the order of the terminations.", "The slab is bare and stoichiometric. A learned potential (PET-OMat) chose its cut and starting positions, from which r²SCAN relaxed it, with its middle held. A reconstruction may have been missed, and no other thickness was tried."], "caution": "Some of these results are doubtful; see the notes after them.", "values": {"mean_surface_energy_J_per_m2": 1.25, "work_function_eV": [4.12, 3.94], "mean_tensile_surface_stress_averaged_over_directions_N_per_m": 0.7, "outer_atoms_move_out_from_slab_middle_A": [{"Y": -0.28, "Ge": {"least": -0.76, "greatest": 0.02}}, {"Y": -0.36, "Ge": -0.05}]}, "structure": {"cell": {"a": 8.995}, "sites": [["Y", "6c", 0.25, 0, 0.5], ["Ru", "8e", 0.25, 0.25, 0.25], ["Ge", "2a", 0, 0, 0], ["Ge", "24k", 0, 0.1462, 0.297]], "relaxed_in": "r²SCAN", "starting_structure": "a calculated one from the Materials Project", "slab": {"atoms": 80, "thickness_A": 18.0, "surface_cell": {"a": 9.0, "b": 9.0, "gamma": 90.0}}}, "ground_state": {"method": "r²SCAN", "program": "dft", "energy_above_hull_meV_per_atom": 62, "magnetic_order": "none"}, "notes_on_the_results": {"notes": ["Relaxing moves Ge atoms by up to 1.5 Å, so the values are of a face that has rearranged, and may no longer end as it was cut.", "Another cut of this face gives 1.25 J/m², as the mean of its two sides."]}, "run_times": {"this_property": ["The learned potential PET-OMat, first guess at the structure, which DFT may not use (40 atoms): 9 s on 4 vCPUs (AMD EPYC).", "The learned potential PET-OMat, screening and relaxations of candidate slabs, 5 runs: from 10 s (at most 112 atoms) to 3.9 min (at most 143 atoms, 1 face) on 16 vCPUs, summing to 12 min.", "r²SCAN relaxation in a fixed cell, 6 runs (cell with vacuum): from 92 s (80 atoms, 15 k-points, 7 steps) to 40 min (120 atoms, 10 k-points, 11 steps) on 16 vCPUs, summing to 86 min.", "r²SCAN single point, 9 runs: from 85 s (40 atoms, 392 k-points) to 8.9 min (120 atoms, 21 k-points, cell with vacuum) on 16 vCPUs, summing to 36 min.", "Together these used 36 vCPU-hours.", "These runs were for 6 cuts of its faces together."]}}